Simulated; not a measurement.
{"formula": "PdS2O7", "space_group": "P2_1/c", "property": "orbital make-up of the electronic states", "method": {"name": "r²SCAN, with Löwdin's projections of the states", "program": "our DFT code", "known_error": "In our tests on 61 crystals, our DFT code and VASP agreed within 0.05 eV on a centre and 1 point on a share nine times in ten, but another choice of orbitals often changes a share by 10 to 60% of itself, and typically moves a centre by 0.1 eV, or by 0.3 for an early metal's d and 0.7 for a metal's p."}, "notes": ["Our DFT code projects the states on free atoms' orbitals, made orthogonal by Löwdin's method, and our own script averages over energy, so counts and shares are approximate.", "A shell's centre is the mean energy of the middle 80% of its filled states, over all its element's atoms, and its marks are the means around their 10% and 90% points. Its count includes its share of the bonds, so a formally empty shell has one too.", "What a shell has below the lowest energy that is counted, as in the 2s bands of N, O and F, is left out, so its count can be short.", "Energies are from the valence-band top, and states are counted down to −12 eV. A shell may have gaps between its marks, so its centre is a mean and needn't be a level. Weight in a distant band can pull a mark far out, and the centre too.", "The shares of the highest filled and the lowest empty state are means over any states that are degenerate with them. Those within 0.3 eV can differ, since a flatter band nearby can outweigh that state.", "The rest of the states lies in shells that aren't named, such as most elements' outer s, or in no orbital, as between the atoms. Most metals' empty p shells aren't projected on, so their neighbours' counts and shares take in part of that weight.", "The remaining notes are on the crystal's structure and ground state.", "r²SCAN can choose the wrong magnetic order, or give one to a crystal that really has none."], "caution": "The crystal's structure or ground state is in some doubt; see the notes after the results.", "structure": {"cell": {"a": 5.075, "b": 12.904, "c": 9.429, "beta": 121.2}, "sites": [["Pd", "4e", 0.1268, 0.1505, 0.3309], ["S", "4e", 0.2795, 0.6885, 0.5836], ["S", "4e", 0.3704, 0.0226, 0.6953], ["O", "4e", 0.0061, 0.1818, 0.0747], ["O", "4e", 0.1948, 0.5167, 0.2664], ["O", "4e", 0.22, 0.1091, 0.5829], ["O", "4e", 0.2516, 0.7484, 0.7057], ["O", "4e", 0.3167, 0.5676, 0.6465], ["O", "4e", 0.4461, 0.2112, 0.922], ["O", "4e", 0.4808, 0.5566, 0.1303]], "relaxed_in": "r²SCAN", "starting_structure": "a calculated one from the Materials Project"}, "values": {"filled_shells": {"Pd 4d": {"electrons_per_atom": 8.3, "centre_eV": -1.71, "lower_mark_eV": -5.0, "upper_mark_eV": -0.4}, "S 3p": {"electrons_per_atom": 1.1, "centre_eV": -6.63, "lower_mark_eV": -8.2, "upper_mark_eV": -3.3}, "O 2p": {"electrons_per_atom": 4.7, "centre_eV": -3.74, "lower_mark_eV": -7.5, "upper_mark_eV": -1.1}}, "shares_within_0.3_eV_of_the_valence_band_top_percent": {"O 2p": 52, "Pd 4d": 42, "S 3p": 1, "the rest": 5}, "shares_within_0.3_eV_of_the_conduction_band_bottom_percent": {"Pd 4d": 72, "O 2p": 18, "S 3p": 2, "the rest": 8}, "shares_of_the_highest_filled_state_percent": {"O 2p": 57, "Pd 4d": 39, "the rest": 4}, "shares_of_the_lowest_empty_state_percent": {"Pd 4d": 75, "O 2p": 15, "S 3p": 2, "the rest": 8}}, "ground_state": {"method": "r²SCAN", "program": "our DFT code", "energy_above_hull_meV_per_atom": 0, "magnetic_order": "antiferromagnetic"}, "notes_on_the_results": {"notes": ["The remaining notes are on the crystal's structure and ground state.", "Without a U, the gap in r²SCAN of a compound with moments on an open d shell can be several times too narrow."]}, "run_times": {"this_property": ["Our DFT code, r²SCAN single point with density of states (40 atoms, 45 k-points, 385-point k-mesh for the density of states, spin-polarised): 6.0 min on 16 vCPUs (AMD EPYC)."]}}